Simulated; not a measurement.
{"material": "amorphous SiO₂/largely crystalline HfO₂ with an oxide layer of 50% La and 50% Pa", "family": "dipole layers between amorphous silica and largely crystalline hafnia", "design": {"dopant": "La", "codopant": "Pa", "share": 50}, "added_cations_1e14_per_cm2": {"La": 3.63, "Pa": 3.63}, "method": "Learned potentials made this structure. NEP89 quenched the two films, and PET-MAD relaxed them, and then, with every mass set to 25 u, melted the middle of the stack at 5000 K, held it at 3200 K for 4.5 ps, cooled it to 1400 K in 9 ps and then to 100 K, and relaxed it. r²SCAN at 500 eV (PAW, Γ point, dipole correction) then relaxed it for up to 12 steps, towards 0.12 eV/Å. Atoms tagged 0 stayed where the potentials put them, and those tagged 2 moved as one body. The undoped stacks' and crystalline oxides' values were calculated beforehand in the DFT code, with the same PAW files. A threshold shift is the vacuum step of a blank, which is the same stack with a layer of HfO₂, less this stack's.", "check_against_measurements": "This method missed its check: for six elements, differences between mean shifts were 0.32 V off, where 0.25 was allowed and predicting no change gives 0.44. That supports a large change's direction, and not its size. The other quantities are unchecked. No measured shift was compared for Pa.", "limits": "There is no silicon channel, gate metal or fixed charge, and the layer was put at the interface by hand. The potentials have no explicit long-range electrostatics. PET-MAD's energies favour large dipoles more than r²SCAN's do, so it probably exaggerates differences between layers. The slab's free faces can set its gap. The melt's height is fixed by an assumed volume for each oxide, which the added thickness mostly repeats.", "note": "This is one small glass. Its step scatters from glass to glass by 0.6 to 1.2 V, depending on the layer, so only the mean of many is a prediction. A state's shares are as the DFT code divides it among the atoms, and another division would give other shares.", "zero_of_the_shifts": "The blank only adds HfO₂ to HfO₂, which should shift nothing, yet its vacuum step lies 0.26 ± 0.05 V from that of the stack with no layer, for an unknown cause. So the zero of these shifts is unsure by about that much, and those from the blank were mostly more negative than the measured ones.", "threshold_shift_of_all_cells_V": {"mean": -0.387, "standard_error": 0.07, "cells": 128, "mean_from_the_stack_with_no_layer": -0.122}, "r2SCAN": {"vacuum_step_hafnia_less_silica_eV": -1.554, "slab_gap_eV": 3.263, "highest_filled_state_shares": {"O": 0.87, "Si": 0.01, "Hf": 0.01, "Pa": 0.1, "La": 0.01}, "lowest_empty_state_shares": {"O": 0.13, "Si": 0.0, "Hf": 0.03, "Pa": 0.84, "La": 0.0}, "threshold_shift_V": -0.445, "largest_force_left_eV_per_angstrom": 0.075, "dopants": {"La": {"effective_coordination_number": 5.0, "oxygen_bond_angstrom": 2.4, "share_of_its_oxygens_on_Si": 0.35, "share_of_its_oxygens_on_Hf": 0.41}, "Pa": {"effective_coordination_number": 5.61, "oxygen_bond_angstrom": 2.191, "share_of_its_oxygens_on_Si": 0.12, "share_of_its_oxygens_on_Hf": 0.68}}, "Si_O_Si_bridges": 44, "oxygens_on_one_Si": 8, "O_O_bonds": 0}, "HSE06_on_that_structure": {"vacuum_step_hafnia_less_silica_eV": -1.657, "slab_gap_eV": 4.695}, "structure_from_the_learned_potentials": {"cell_angstrom": [10.5, 10.5, 30.0], "elements": "O O O O Si O O Si O O O Si O O Si O O Si O O O O O O O O O O Si O Si O Si O O Si O Si O O O O Si O Si O O Si O O Si Si Si O O Si O O O O O Si Si O Si Si O Si Si Si O O O O O O O O O O O Hf Hf O Hf Hf O O O O O O O O O O O O O Hf O Hf O Hf O O O Hf O O O O Hf O O O O O Hf O Hf O Hf Hf Hf Hf Hf Hf Hf Hf O O O Hf Hf O O Hf O O O Hf O Hf O O O O O O O O O O O Pa O Pa O O La O La La Pa O La Pa", "tags": "101111010100111100110011010010011000100010010101010101110000000101001001112111112221212111222121222222121211122211112212112111112122122222221112111111111111111111111111", "positions_angstrom": [[1.162, 1.809, 10.217], [8.316, 8.392, 5.619], [2.145, 1.978, 12.887], [0.668, 0.022, 12.083], [1.022, 1.606, 11.84], [8.546, 7.128, 12.44], [6.318, 6.711, 5.44], [4.145, 3.623, 10.567], [1.421, 1.264, 5.694], [6.195, 0.988, 10.428], [6.534, 1.057, 6.119], [5.37, 5.598, 6.132], [4.098, 9.923, 10.397], [4.342, 4.827, 9.498], [9.014, 7.585, 10.962], [8.604, 4.529, 12.586], [9.181, 1.003, 5.76], [1.27, 0.757, 8.991], [5.652, 1.208, 13.044], [7.834, 2.185, 11.979], [0.269, 9.429, 5.895], [5.67, 9.144, 5.927], [10.468, 8.161, 11.211], [3.598, 7.395, 9.521], [2.613, 5.385, 7.735], [8.858, 5.917, 14.771], [7.86, 4.992, 8.296], [8.038, 2.604, 7.477], [4.634, 7.574, 13.571], [3.978, 0.631, 5.895], [2.709, 4.539, 6.351], [9.181, 6.236, 10.118], [3.828, 8.374, 10.834], [3.137, 3.019, 6.648], [5.168, 0.045, 8.192], [8.206, 8.943, 8.519], [1.261, 9.784, 9.644], [0.126, 0.5, 6.278], [1.202, 4.577, 5.759], [2.591, 0.856, 8.064], [10.242, 2.51, 12.318], [9.595, 8.329, 7.941], [6.825, 8.054, 6.202], [4.892, 7.854, 11.935], [2.78, 1.459, 6.563], [3.996, 2.118, 9.819], [8.992, 4.563, 5.957], [9.29, 5.88, 13.204], [10.44, 6.802, 5.966], [5.525, 3.371, 11.43], [10.389, 5.257, 6.439], [1.094, 9.25, 11.161], [3.793, 6.082, 8.576], [1.746, 7.105, 19.858], [9.287, 3.653, 10.12], [6.238, 1.936, 11.757], [3.939, 5.173, 5.463], [8.042, 10.459, 7.954], [7.034, 8.044, 7.83], [0.086, 0.824, 7.89], [4.993, 6.322, 7.533], [9.786, 8.22, 6.325], [7.77, 4.099, 6.947], [8.154, 8.696, 10.126], [9.235, 4.966, 9.166], [4.808, 0.679, 9.65], [6.305, 4.276, 6.288], [5.329, 0.082, 6.569], [8.967, 3.281, 11.653], [7.97, 1.132, 6.842], [10.423, 5.112, 8.074], [2.427, 8.513, 11.654], [5.012, 7.141, 20.905], [9.886, 3.401, 20.818], [5.747, 7.09, 24.506], [6.393, 4.06, 18.406], [7.061, 0.212, 20.665], [7.469, 0.272, 17.29], [7.467, 7.305, 16.926], [0.164, 6.951, 17.186], [8.51, 1.838, 22.743], [1.79, 8.835, 24.132], [4.376, 0.086, 23.032], [1.971, 3.394, 20.489], [9.623, 3.588, 23.032], [5.681, 5.284, 20.328], [5.788, 5.333, 22.55], [1.871, 10.457, 20.396], [7.461, 5.991, 19.64], [0.237, 0.508, 15.789], [8.189, 7.084, 24.558], [2.937, 0.086, 24.556], [3.26, 5.336, 22.744], [4.243, 8.986, 14.316], [0.496, 7.088, 24.504], [4.582, 3.517, 20.812], [5.747, 3.586, 24.507], [0.539, 8.834, 22.547], [2.937, 3.586, 24.56], [1.789, 5.336, 24.132], [8.188, 0.085, 24.556], [7.042, 8.835, 24.133], [7.134, 3.757, 20.921], [1.79, 1.834, 24.132], [9.933, 5.338, 19.282], [0.538, 5.336, 22.546], [9.831, 0.081, 20.912], [0.635, 8.773, 20.462], [7.634, 8.718, 19.352], [3.26, 1.837, 22.743], [8.512, 8.835, 22.743], [8.509, 5.337, 22.742], [8.456, 0.152, 19.151], [10.158, 9.3, 18.634], [4.806, 1.666, 19.009], [10.132, 1.432, 18.692], [8.188, 3.587, 24.559], [5.788, 1.828, 22.55], [0.854, 0.211, 17.564], [0.537, 1.827, 22.548], [10.312, 5.238, 16.008], [4.518, 10.448, 20.935], [7.04, 1.834, 24.134], [5.919, 8.936, 20.442], [3.51, 0.028, 19.132], [0.973, 5.191, 20.39], [0.71, 1.781, 20.408], [8.34, 4.024, 19.286], [4.374, 3.587, 23.036], [6.153, 2.041, 20.555], [2.937, 7.086, 24.557], [5.788, 8.834, 22.549], [2.22, 1.586, 18.421], [9.626, 0.087, 23.031], [7.04, 5.336, 24.134], [3.26, 8.836, 22.742], [0.497, 3.588, 24.502], [4.375, 7.088, 23.033], [5.747, 0.087, 24.505], [0.496, 0.086, 24.504], [1.874, 5.585, 15.778], [3.426, 3.49, 18.858], [1.776, 4.736, 18.366], [9.626, 7.087, 23.03], [4.318, 3.331, 17.051], [3.513, 6.391, 13.582], [4.84, 0.587, 16.237], [5.927, 7.073, 14.437], [8.766, 4.765, 17.245], [9.813, 7.33, 20.888], [7.676, 2.058, 19.09], [7.245, 2.93, 15.574], [0.399, 5.711, 13.174], [3.775, 3.492, 14.378], [2.936, 4.1, 11.524], [8.871, 7.146, 18.464], [2.361, 9.375, 17.812], [2.571, 6.632, 17.606], [0.147, 3.488, 15.142], [4.079, 5.398, 19.063], [3.776, 0.882, 14.158], [4.94, 9.161, 18.702], [9.253, 1.882, 14.79], [5.724, 8.885, 16.344], [6.062, 2.101, 17.112], [4.34, 6.938, 16.797], [6.611, 5.386, 15.893], [2.373, 4.593, 13.628]]}, "structure_after_r2SCAN": {"cell_angstrom": [10.5, 10.5, 30.0], "elements": "O O O O Si O O Si O O O Si O O Si O O Si O O O O O O O O O O Si O Si O Si O O Si O Si O O O O Si O Si O O Si O O Si Si Si O O Si O O O O O Si Si O Si Si O Si Si Si O O O O O O O O O O O Hf Hf O Hf Hf O O O O O O O O O O O O O Hf O Hf O Hf O O O Hf O O O O Hf O O O O O Hf O Hf O Hf Hf Hf Hf Hf Hf Hf Hf O O O Hf Hf O O Hf O O O Hf O Hf O O O O O O O O O O O Pa O Pa O O La O La La Pa O La Pa", "tags": "101111010100111100110011010010011000100010010101010101110000000101001001112111112221212111222121222222121211122211112212112111112122122222221112111111111111111111111111", "positions_angstrom": [[1.187, 1.822, 10.204], [8.316, 8.392, 5.619], [2.161, 1.983, 12.854], [0.658, 0.034, 12.062], [1.033, 1.612, 11.815], [8.61, 7.134, 12.459], [6.318, 6.711, 5.44], [4.237, 3.618, 10.53], [1.421, 1.264, 5.694], [6.267, 0.973, 10.376], [6.534, 1.057, 6.119], [5.37, 5.598, 6.132], [4.136, 9.938, 10.402], [4.39, 4.839, 9.478], [9.045, 7.579, 10.963], [8.574, 4.54, 12.486], [9.181, 1.003, 5.76], [1.27, 0.757, 8.991], [5.698, 1.178, 12.973], [7.907, 2.133, 11.959], [0.269, 9.429, 5.895], [5.67, 9.144, 5.927], [10.511, 8.137, 11.198], [3.555, 7.412, 9.483], [2.613, 5.385, 7.735], [8.862, 5.792, 14.737], [7.86, 4.992, 8.296], [8.038, 2.604, 7.477], [4.667, 7.492, 13.441], [3.978, 0.631, 5.895], [2.709, 4.539, 6.351], [9.196, 6.228, 10.125], [3.839, 8.382, 10.787], [3.137, 3.019, 6.648], [5.168, 0.045, 8.192], [8.206, 8.943, 8.519], [1.272, 9.784, 9.636], [0.126, 0.5, 6.278], [1.202, 4.577, 5.759], [2.591, 0.856, 8.064], [10.285, 2.549, 12.293], [9.595, 8.329, 7.941], [6.825, 8.054, 6.202], [4.93, 7.788, 11.815], [2.78, 1.459, 6.563], [4.053, 2.115, 9.803], [8.992, 4.563, 5.957], [9.305, 5.831, 13.177], [10.44, 6.802, 5.966], [5.64, 3.369, 11.357], [10.389, 5.257, 6.439], [1.108, 9.256, 11.151], [3.793, 6.082, 8.576], [1.653, 6.917, 19.798], [9.307, 3.625, 10.077], [6.308, 1.916, 11.706], [3.939, 5.173, 5.463], [8.042, 10.459, 7.954], [7.034, 8.044, 7.83], [0.086, 0.824, 7.89], [4.993, 6.322, 7.533], [9.786, 8.22, 6.325], [7.77, 4.099, 6.947], [8.185, 8.695, 10.13], [9.235, 4.966, 9.166], [4.855, 0.68, 9.643], [6.305, 4.276, 6.288], [5.329, 0.082, 6.569], [8.991, 3.272, 11.612], [7.97, 1.132, 6.842], [10.423, 5.112, 8.074], [2.467, 8.567, 11.65], [4.89, 7.006, 20.693], [9.758, 3.208, 20.614], [5.611, 6.955, 24.295], [6.321, 3.938, 18.151], [6.942, 0.076, 20.458], [7.425, 0.138, 17.066], [7.465, 7.16, 16.79], [0.208, 6.777, 17.148], [8.373, 1.704, 22.533], [1.653, 8.701, 23.921], [4.24, -0.048, 22.822], [1.878, 3.157, 20.276], [9.487, 3.454, 22.822], [5.554, 5.16, 20.111], [5.651, 5.198, 22.339], [1.759, 10.348, 20.167], [7.32, 5.863, 19.416], [0.188, 0.26, 15.591], [8.052, 6.95, 24.347], [2.801, -0.048, 24.346], [3.124, 5.202, 22.534], [4.28, 8.908, 14.174], [0.36, 6.954, 24.293], [4.469, 3.388, 20.589], [5.611, 3.451, 24.297], [0.403, 8.7, 22.336], [2.801, 3.451, 24.349], [1.652, 5.201, 23.921], [8.052, -0.049, 24.346], [6.905, 8.7, 23.923], [7.003, 3.646, 20.722], [1.653, 1.699, 23.922], [9.791, 5.269, 19.311], [0.401, 5.202, 22.335], [9.712, -0.042, 20.71], [0.579, 8.635, 20.267], [7.493, 8.604, 19.11], [3.124, 1.703, 22.533], [8.375, 8.701, 22.532], [8.372, 5.203, 22.531], [8.35, 0.015, 18.948], [10.04, 9.131, 18.458], [4.722, 1.539, 18.827], [10.056, 1.258, 18.458], [8.052, 3.453, 24.349], [5.651, 1.694, 22.339], [0.775, 0.005, 17.372], [0.401, 1.693, 22.337], [10.341, 5.09, 15.949], [4.391, 10.298, 20.725], [6.904, 1.7, 23.923], [5.814, 8.804, 20.238], [3.426, -0.112, 18.914], [0.944, 4.982, 20.194], [0.555, 1.612, 20.221], [8.25, 3.912, 19.127], [4.238, 3.453, 22.826], [6.055, 1.912, 20.372], [2.801, 6.951, 24.347], [5.652, 8.699, 22.339], [2.183, 1.387, 18.09], [9.49, -0.048, 22.82], [6.904, 5.201, 23.924], [3.124, 8.702, 22.532], [0.361, 3.454, 24.291], [4.239, 6.954, 22.822], [5.611, -0.047, 24.295], [0.36, -0.048, 24.293], [1.912, 5.464, 15.673], [3.298, 3.303, 18.623], [1.633, 4.587, 18.195], [9.489, 6.952, 22.82], [4.231, 3.166, 16.87], [3.524, 6.331, 13.464], [4.777, 0.46, 16.125], [5.968, 6.983, 14.276], [8.774, 4.68, 17.177], [9.594, 7.365, 20.639], [7.581, 1.934, 18.903], [7.236, 2.829, 15.462], [0.404, 5.602, 13.188], [3.889, 3.446, 14.241], [3.028, 4.071, 11.491], [8.824, 7.041, 18.367], [2.234, 9.107, 17.718], [2.535, 6.54, 17.465], [0.137, 3.315, 15.15], [3.943, 5.246, 18.84], [3.793, 0.777, 14.022], [4.848, 9.031, 18.496], [9.224, 1.74, 14.678], [5.756, 8.763, 16.208], [6.004, 1.994, 16.965], [4.306, 6.835, 16.635], [6.581, 5.263, 15.753], [2.44, 4.509, 13.555]]}, "run_times": ["melt and quench of 2 cells with the learned potential PET-MAD, 64 runs (168 atoms): 1,933 to 6,230 s each on 4 vCPUs (AMD EPYC, Intel Xeon).", "r²SCAN relaxation, 128 runs (168 atoms): 371 to 2,107 s each on 16 vCPUs (AMD EPYC, Intel Xeon).", "HSE06 single point, 4 runs (168 atoms): 621 to 896 s each on 16 vCPUs (AMD EPYC, Intel Xeon)."]}